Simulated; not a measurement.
{"formula": "Sr2AlNbO6", "space_group": "Fm-3m", "property": "lattice thermal conductivity", "of": {"temperature_K": 300}, "method": {"name": "the phonons' Boltzmann equation with three-phonon, four-phonon and isotope scattering, and wave-like tunnelling between branches, on forces from r²SCAN", "program": "The DFT code, phono3py 4.13 and FourPhonon 1.3, with our own scripts for the force constants", "known_error": "In our test of r²SCAN near 300 K on 44 crystals that are bonded in three dimensions, it lay typically 13% above single crystals' measured values and 50% above polycrystals', and one in ten was off by a factor of 2."}, "notes": ["The crystal is taken as perfectly ordered, and any mixing of its elements on one kind of site, as in a solid solution, would usually lower the conductivity, and greatly if their masses differ widely.", "The conductivity is a mean over directions, for the perfect lattice as it is at 0 K, whether or not that survives to this temperature.", "The force constants were fitted to the forces in 52 randomly displaced supercells, with Born charges found by perturbation theory with r²SCAN.", "The strongest bonds set the cubic forces' share, which says little of a loosely held atom.", "The carriers' medians are weighted by the heat that each mode carries, and that of the free path needn't be the product of the other two. These medians follow whichever modes still carry the heat, so more scattering can raise them.", "Branches are counted from the lowest at each wavevector.", "The phonons' mesh has 729 wavevectors, and a listed mode's share of the heat is that of all its equivalent wavevectors together. The modes nearest Γ also stand for the longer waves that the mesh misses, so their shares, and those of the lowest frequencies, depend on the mesh. The four-phonon rates are sampled at random, so the lifetime and share of a mode that is scattered mostly that way can be far off.", "Tunnelling between branches is in the conductivity, and is left out of the shares of the heat and of the medians.", "The grains' walls are taken to scatter every phonon.", "Wavevectors q are in the reciprocal axes of the conventional cell.", "The remaining notes are on the crystal's structure and ground state.", "In a wide-gap oxide of Ti, V, Nb, Ta, Mo or W, the gap in r²SCAN is typically 0 to 15% below the measured edge of absorption, by our tests."], "structure": {"cell": {"a": 7.788}, "sites": [["Sr", "8c", 0.25, 0.25, 0.25], ["Al", "4a", 0, 0, 0], ["Nb", "4b", 0.5, 0.5, 0.5], ["O", "24e", 0.2455, 0, 0]], "relaxed_in": "r²SCAN", "starting_structure": "a calculated one from the Materials Cloud three-dimensional crystals database, as copied in the data set Massive Atomic Diversity"}, "values": {"conductivity_W_per_m_K": 9.0, "isotopically_pure_conductivity_W_per_m_K": 9.0, "conductivity_in_100_nm_grains_W_per_m_K": 7.5, "frequency_below_which_heat_is_carried_in_100_nm_grains_cm-1": {"50%": 167, "90%": 385}, "percent_of_heat_by_the_lowest_three_branches_in_100_nm_grains": 26, "lattice_thermal_diffusivity_mm2_per_s": 3.3, "isochoric_heat_capacity_MJ_per_m3_K": 2.71, "heat_carriers": {"median_free_path_nm": 6.5, "median_speed_km_per_s": 3.7, "median_lifetime_ps": 1.9, "percent_of_heat_capacity_that_carries_half_the_heat": 5.8}, "frequency_below_which_heat_is_carried_cm-1": {"50%": 139, "90%": 377}, "percent_of_heat_by_frequency_cm-1": {"0 to 50": 10, "50 to 100": 26, "100 to 150": 16, "150 to 200": 17, "200 to 250": 8, "250 to 300": 4, "300 to 350": 3, "350 to 400": 9, "400 to 450": 3, "over 450": 3}, "percent_of_heat_by_branch": {"1": 12, "2": 12, "3": 8, "4": 11, "5": 2, "6": 6, "7 to 30": 49}, "modes_that_carry_the_most_heat": [{"branch": 3, "at": "q = (1/9, 1/9, 1/9)", "equivalent_wavevectors": 8, "frequency_cm-1": 64, "speed_km_per_s": 7.5, "lifetime_ps": 11, "percent_of_heat": 5.2}, {"branch": 4, "at": "q = (1/3, 1/9, 1/9)", "equivalent_wavevectors": 24, "frequency_cm-1": 111, "speed_km_per_s": 5.4, "lifetime_ps": 7.3, "percent_of_heat": 3.8}, {"branch": 4, "at": "q = (2/9, 0, 0)", "equivalent_wavevectors": 6, "frequency_cm-1": 70, "speed_km_per_s": 6.9, "lifetime_ps": 11, "percent_of_heat": 3.1}, {"branch": 1, "at": "q = (1/9, 1/9, 1/9)", "equivalent_wavevectors": 8, "frequency_cm-1": 36, "speed_km_per_s": 4.1, "lifetime_ps": 22, "percent_of_heat": 3.1}, {"branch": 2, "at": "q = (1/9, 1/9, 1/9)", "equivalent_wavevectors": 8, "frequency_cm-1": 36, "speed_km_per_s": 4.1, "lifetime_ps": 22, "percent_of_heat": 3.1}, {"branch": 4, "at": "q = (2/9, 2/9, 0)", "equivalent_wavevectors": 12, "frequency_cm-1": 98, "speed_km_per_s": 6.1, "lifetime_ps": 6.1, "percent_of_heat": 2.2}, {"branch": 1, "at": "q = (1/3, 1/9, 1/9)", "equivalent_wavevectors": 24, "frequency_cm-1": 66, "speed_km_per_s": 3.4, "lifetime_ps": 9.9, "percent_of_heat": 2.1}, {"branch": 2, "at": "q = (2/9, 0, 0)", "equivalent_wavevectors": 6, "frequency_cm-1": 44, "speed_km_per_s": 4.2, "lifetime_ps": 20, "percent_of_heat": 2.1}], "heat_capacity_weighted_anharmonic_linewidth_percent_of_frequency": 2.1, "cubic_forces_at_classical_thermal_displacements_percent_of_harmonic": 12, "four_phonon_percent_of_heat_carrying_phonons_scattering": 17, "tunnelling_percent_of_conductivity": 9}, "ground_state": {"method": "r²SCAN", "program": "dft", "energy_above_hull_meV_per_atom": 0, "magnetic_order": "none"}, "notes_on_the_results": {"notes": ["The conductivity would be 23% higher without four-phonon scattering, and 3% lower in the relaxation-time approximation.", "Our own correction for the longest sound waves, which phono3py's mesh samples poorly, gives 9% of the conductivity.", "Tunnelling isn't calculated again for the mean values without four-phonon scattering, with one isotope of each element and in grains, but is held at 0.77 W/(m K).", "By the fitted force constants, the lowest optical mode at Γ is 57 cm⁻¹, with 100% of its kinetic energy on O; and the lowest mode of the waves that double the cell, at X, is 97 cm⁻¹, moving the atoms mostly across the wavevector, with 100% of its kinetic energy on O. But a separate calculation by frozen waves gave 44 cm⁻¹ for the lowest optical mode at Γ. So at least one of the two calculations is off there, and the conductivity may be too.", "A separate calculation of its harmonic spectrum, by frozen waves, found no imaginary mode at its own wavevectors."]}, "run_times": {"this_property": ["Drawing of randomly displaced supercells: 1 s on 4 vCPUs (AMD EPYC).", "r²SCAN single point, 54 runs: from 10 s (30 atoms, 9 k-points) to 33 s (50 atoms, 9 k-points) on 4 vCPUs (AMD EPYC), summing to 18 min.", "r²SCAN single point, 2 runs (50 atoms, 12 k-points): 12 to 14 s each on 16 vCPUs (AMD EPYC).", "r²SCAN DFPT permittivity and Born charges with their ground state (10 atoms, 4×4×4 k-mesh, further k-points of its own for the field's response): 11 s on 4 vCPUs (AMD EPYC).", "phono3py and FourPhonon, phonon Boltzmann transport with three-phonon scattering and randomly sampled four-phonon processes, after a fit of force constants to given forces (10 atoms, 729 three-phonon q-points): 50 s on 16 vCPUs (AMD EPYC).", "Together these used 93 vCPU-minutes."]}}